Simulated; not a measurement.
{"formula": "Ru3CuGa4", "space_group": "Pmmm", "property": "plasma frequency and Fermi velocity", "method": {"name": "r²SCAN", "program": "The DFT code and BoltzTraP2 26.3.1", "known_error": "In our tests on 28 metals, its plasma frequencies missed the measured ones by 13% in the median and were mostly too high, most of all in the magnets Fe and FeSn, at 1.7 and 2.6 times the measured."}, "notes": ["BoltzTraP2 interpolated the bands from 333 irreducible k-points. The sums over the Fermi surface are at 300 K, without spin–orbit coupling. The plasma frequency is Drude's, unscreened. All electrons are taken to have one mean free path λ, which isn't calculated. Correlations that make electrons heavier are left out."], "structure": {"cell": {"a": 3.1, "b": 4.098, "c": 8.491}, "sites": [["Ru", "1a", 0, 0, 0], ["Ru", "2r", 0, 0.5, 0.271], ["Cu", "1c", 0, 0, 0.5], ["Ga", "1f", 0.5, 0.5, 0], ["Ga", "1h", 0.5, 0.5, 0.5], ["Ga", "2s", 0.5, 0, 0.2402]], "relaxed_in": "r²SCAN", "starting_structure": "a calculated one from the Alexandria database"}, "values": {"plasma_frequency_eV": 4.31, "rms_fermi_velocity_1e5_m_per_s": 6.58, "resistivity_times_mean_free_path_1e-16_ohm_m2": 18.6, "lowest_plasma_frequency_eV": 3.5, "highest_plasma_frequency_eV": 4.9, "resistivity_times_mean_free_path_along_best_axis_1e-16_ohm_m2": 14.8, "resistivity_times_mean_free_path_along_worst_axis_1e-16_ohm_m2": 27.7}, "ground_state": {"method": "r²SCAN", "program": "dft", "energy_above_hull_meV_per_atom": 10, "magnetic_order": "none"}, "notes_on_the_results": {"notes": ["The plasma frequency is 4.90 eV along b, 4.41 along c and 3.50 along a, with a root mean square of 4.31. On their own k-mesh, these sums have 0.22 states per eV and atom at the Fermi level.", "The resistivity times λ is 14.8 × 10⁻¹⁶ Ω m² along b, 17.3 along c and 27.7 along a, with a harmonic mean of 18.6."]}, "run_times": {"this_property": ["r²SCAN single point with band energies (8 atoms, 420 k-points, bands at 130 k-points): 18 s on 4 vCPUs (AMD EPYC).", "r²SCAN single point with band energies, 2 runs (8 atoms, 420 k-points): 11 s (bands at 333 k-points) and 13 s (bands at 320 k-points) on 16 vCPUs (AMD EPYC).", "BoltzTraP2, band interpolation and Boltzmann transport, 2 runs (8 atoms, 5 bands): 9 s (130 irreducible k-points) and 9 s (333 irreducible k-points) on 4 vCPUs (AMD EPYC).", "Together these used 8.8 vCPU-minutes."]}}